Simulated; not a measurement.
{"formula": "TaNb2B6", "space_group": "P6/mmm", "property": "surface energy and work function", "of": {"face": "(1 0 -1 0)", "termination": "half a plane of TaNb2, with 3 B at 0.89 Å beneath it as cut"}, "method": {"name": "r²SCAN on a slab", "program": "dft", "known_error": "In our r²SCAN tests, work functions were 0.2 eV too low on average and up to 0.7 (37 faces of 16 crystals), and five elements' mean surface energies within 21% of measurement; compounds' are untested."}, "notes": ["The surface stress is rough: in our test on one face of a metal, it went from 0.8 to 1.9 N/m with the mesh and the thickness.", "The cut leaves half of one plane on each side, and a face that ends in a whole plane can have very different values.", "The cut breaks 38.9 Nb–B (2.44 to 2.45 Å), 19.4 Ta–B (2.43 Å), 16.2 Nb–Nb (3.10 to 3.35 Å), 9.7 B–B (1.79 Å), 6.5 Ta–Nb (3.31 Å) and 6.5 Ta–Ta (3.10 Å) bonds per nm², for the two new faces together.", "The slab is bare and stoichiometric. A learned potential (PET-OMat) chose its cut and starting positions, from which r²SCAN relaxed it. A reconstruction may have been missed, and no other thickness was tried.", "The values leave out spin–orbit coupling."], "structure": {"cell": {"a": 3.097, "c": 9.962}, "sites": [["Ta", "1a", 0, 0, 0], ["Nb", "2e", 0, 0, 0.332], ["B", "2d", "1/3", "2/3", 0.5], ["B", "4h", "1/3", "2/3", 0.1649]], "relaxed_in": "r²SCAN", "starting_structure": "a calculated one, made by putting other elements into a structure from the Materials Project or the Crystallography Open Database and relaxing it with the learned potential PET-OMat", "slab": {"atoms": 72, "thickness_A": 10.7, "surface_cell": {"a": 3.1, "b": 19.92, "gamma": 90.0}}}, "values": {"surface_energy_J_per_m2": 2.72, "work_function_eV": 3.61, "tensile_surface_stress_averaged_over_directions_N_per_m": 3.3, "outer_atoms_move_out_from_slab_middle_A": {"Nb": -0.22, "Ta": -0.23}}, "ground_state": {"method": "r²SCAN", "program": "dft", "energy_above_hull_meV_per_atom": 24, "magnetic_order": "none"}, "notes_on_the_results": {"notes": ["Another cut of this face gives 3.13 J/m², as the mean of its two sides."]}, "run_times": {"this_property": ["The learned potential PET-OMat, first guess at the structure, which DFT may not use (9 atoms): 9 s on 4 vCPUs (AMD EPYC).", "The learned potential PET-OMat, screening and relaxations of candidate slabs, 3 runs (at most 112 atoms): from 32 s (1 face) to 2.2 min (13 faces) on 16 vCPUs (AMD EPYC), summing to 3.8 min.", "r²SCAN relaxation in a fixed cell (45 atoms, 36 k-points, cell with vacuum, 5 steps): 4 s on one H100 GPU.", "r²SCAN relaxation in a fixed cell, 3 runs (cell with vacuum): from 11 s (18 atoms, 144 k-points, 5 steps) to 52 s (72 atoms, 24 k-points, 7 steps) on 16 vCPUs, summing to 1.7 min.", "r²SCAN single point, 5 runs: from 34 s (9 atoms, 2,880 k-points) to 82 s (36 atoms, 108 k-points, cell with vacuum) on 16 vCPUs (Intel Xeon), summing to 5.0 min.", "r²SCAN single point, 3 runs: from 18 s (9 atoms, 2,268 k-points) to 73 s (9 atoms, 2,700 k-points) on 4 vCPUs (Intel Xeon), summing to 2.2 min.", "Together these used 2.9 vCPU-hours and 4 s of an H100.", "These runs were for 4 cuts of its faces together."]}}